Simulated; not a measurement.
{"formula": "C5H5NO2", "space_group": "P2_12_12_1", "property": "electric field gradients and quadrupole couplings", "method": {"name": "r²SCAN+rVV10", "program": "dft", "known_error": "In our tests on 74 crystals, 83 quadrupole couplings of various elements lay typically 10% from the measured ones, and within 25% four times in five, though small ones can be far off."}, "notes": ["The gradients are for atoms at rest. Vzz is the tensor's principal value of largest size. A coupling is the size of eQVzz/h, for the isotope's tabulated quadrupole moment Q (Stone, IAEA, INDC(NDS)-0833, 2021). A site's number counts its element's sites in the structure's order.", "Our tests had no ²H, and no ¹⁴N in a molecule. Where water or a CH₃, NH₃ or NH₄ group turns, a measured coupling is an average, and can be far smaller.", "The remaining notes are on the crystal's structure and ground state.", "In a crystal of molecules, the gap in r²SCAN+rVV10 was typically 35 to 45% narrower than by G₀W₀ in our tests."], "caution": "Some of these results are doubtful; see the notes after them.", "values": {"sites": {"C1": {"Vzz_1e21_V_per_m2": 1.32, "asymmetry": 0.4}, "C2": {"Vzz_1e21_V_per_m2": -3.16, "asymmetry": 0.71}, "C3": {"Vzz_1e21_V_per_m2": -3.74, "asymmetry": 0.64}, "C4": {"Vzz_1e21_V_per_m2": 0.59, "asymmetry": 0.66}, "C5": {"Vzz_1e21_V_per_m2": -2.69, "asymmetry": 0.84}, "H1": {"Vzz_1e21_V_per_m2": 2.88, "asymmetry": 0.1, "isotope": "2H", "quadrupole_coupling_size_MHz": 0.199, "highest_NQR_line_MHz": 0.154}, "H2": {"Vzz_1e21_V_per_m2": 2.71, "asymmetry": 0.16, "isotope": "2H", "quadrupole_coupling_size_MHz": 0.187, "highest_NQR_line_MHz": 0.148}, "H3": {"Vzz_1e21_V_per_m2": 2.94, "asymmetry": 0.08, "isotope": "2H", "quadrupole_coupling_size_MHz": 0.203, "highest_NQR_line_MHz": 0.156}, "H4": {"Vzz_1e21_V_per_m2": 2.01, "asymmetry": 0.19, "isotope": "2H", "quadrupole_coupling_size_MHz": 0.139, "highest_NQR_line_MHz": 0.111}, "H5": {"Vzz_1e21_V_per_m2": 2.82, "asymmetry": 0.08, "isotope": "2H", "quadrupole_coupling_size_MHz": 0.195, "highest_NQR_line_MHz": 0.15}, "O1": {"Vzz_1e21_V_per_m2": 12.5, "asymmetry": 0.66, "isotope": "17O", "quadrupole_coupling_size_MHz": 7.76, "highest_NQR_line_MHz": 2.17}, "O2": {"Vzz_1e21_V_per_m2": 13.7, "asymmetry": 0.32, "isotope": "17O", "quadrupole_coupling_size_MHz": 8.51, "highest_NQR_line_MHz": 2.5}, "N": {"Vzz_1e21_V_per_m2": -4.42, "asymmetry": 0.58, "Vzz_axis": "at 89° to the line to its nearest atom, an H", "isotope": "14N", "quadrupole_coupling_size_MHz": 2.18, "highest_NQR_line_MHz": 1.96}}}, "structure": {"cell": {"a": 5.19, "b": 8.544, "c": 11.049}, "sites": [["C", "4a", 0.0577, 0.182, 0.0975], ["C", "4a", 0.0901, 0.0498, 0.0306], ["C", "4a", 0.1573, 0.6907, 0.3239], ["C", "4a", 0.175, 0.4353, 0.815], ["C", "4a", 0.2145, 0.5705, 0.885], ["H", "4a", 0.0088, 0.4303, 0.756], ["H", "4a", 0.0383, 0.3299, 0.511], ["H", "4a", 0.1927, 0.2781, 0.0918], ["H", "4a", 0.1546, 0.1839, 0.7067], ["H", "4a", 0.2482, 0.0333, 0.968], ["O", "4a", 0.0707, 0.6915, 0.8826], ["O", "4a", 0.1897, 0.8226, 0.2628], ["N", "4a", 0.0784, 0.4296, 0.4621]], "relaxed_in": "r²SCAN+rVV10", "starting_structure": "a measured one from the Crystallography Open Database"}, "ground_state": {"method": "r²SCAN+rVV10", "program": "dft", "energy_above_hull_meV_per_atom": 174, "magnetic_order": "none"}, "notes_on_the_results": {"notes": ["By Löwdin's projections, N's p orbital along the axis of Vzz holds 1.50 electrons, and the two across it 1.25 each on average. These counts move charge from anions to cations, so they compare only between sites with like neighbours, and to about 0.03 electron. In our tests such counts followed large changes of a gradient, but not always those of about 10%.", "Where the asymmetry is near 1, Vzz's sign and axis say little.", "The remaining notes are on the crystal's structure and ground state.", "Its volume ends 6% smaller than in the measured structure from which it began. The calculation leaves out thermal and zero-point expansion.", "Learned potentials relaxed some other structures of this formula and put them higher, and DFT didn't calculate them, so one may still be lower."]}, "run_times": {"this_property": ["r²SCAN+rVV10 single point with electric field gradients (52 atoms, 90 k-points): 13 s on 16 vCPUs (AMD EPYC).", "r²SCAN+rVV10 single point (52 atoms, 90 k-points): 15 s on 16 vCPUs (AMD EPYC).", "Together these used 7.5 vCPU-minutes."]}}